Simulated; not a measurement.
{"formula": "Sr8Ga2Al", "space_group": "C2/m", "property": "orbital make-up of the electronic states", "method": {"name": "r²SCAN, with Löwdin's projections of the states", "program": "our DFT code", "known_error": "In our tests on 61 crystals, our DFT code and VASP agreed within 0.05 eV on a centre and 1 point on a share nine times in ten, but another choice of orbitals often changes a share by 10 to 60% of itself, and typically moves a centre by 0.1 eV, or by 0.3 for an early metal's d and 0.7 for a metal's p."}, "notes": ["Our DFT code projects the states on free atoms' orbitals, made orthogonal by Löwdin's method, and our own script averages over energy, so counts and shares are approximate.", "A shell's centre is the mean energy of the middle 80% of its filled states, over all its element's atoms, and its marks are the means around their 10% and 90% points. Its count includes its share of the bonds, so a formally empty shell has one too.", "Energies are from the Fermi level, and states are counted down to −17 eV. A shell may have gaps between its marks, so its centre is a mean and needn't be a level. Weight in a distant band can pull a mark far out, and the centre too.", "Densities of states are of both spins, and are converged to about 5%, except beside narrow peaks and in dips. Those at the Fermi level are averaged over about 0.1 eV, so beside a steep edge they take in its tail.", "The rest of the states lies in shells that aren't named, such as most elements' outer s, or in no orbital, as between the atoms. Most metals' empty p shells aren't projected on, so their neighbours' counts and shares take in part of that weight.", "The empty d shell of Sr is projected on for the shares, and not for the counts.", "The d shell of Sr is wide enough to take in part of the neighbours' states, so its weight at the Fermi level can be too high."], "caution": "The crystal's structure or ground state is in some doubt; see the notes after the results.", "structure": {"cell": {"a": 20.053, "b": 5.68, "c": 7.958, "beta": 109.35}, "sites": [["Sr", "4i", 0.0976, 0, 0.4516], ["Sr", "4i", 0.1709, 0, 0.9637], ["Sr", "4i", 0.2987, 0, 0.6868], ["Sr", "4i", 0.4671, 0, 0.2079], ["Ga", "4i", 0.3175, 0, 0.3005], ["Al", "2a", 0, 0, 0]], "relaxed_in": "r²SCAN", "starting_structure": "a calculated one from the Alexandria database"}, "values": {"filled_shells": {"Ga 4s": {"electrons_per_atom": 1.7, "centre_eV": -5.55, "lower_mark_eV": -5.9, "upper_mark_eV": -3.9}, "Ga 4p": {"electrons_per_atom": 3.7, "centre_eV": -0.89, "lower_mark_eV": -2.0, "upper_mark_eV": -0.3}, "Al 3p": {"electrons_per_atom": 3.5, "centre_eV": -0.9, "lower_mark_eV": -2.0, "upper_mark_eV": -0.3}}, "states_at_the_fermi_level_per_eV_per_atom": 0.32, "mean_states_per_eV_per_atom_in_ranges_from_the_fermi_level": {"−1.5 to 0 eV": 0.79, "−0.3 to 0 eV": 0.44, "0 to 0.3 eV": 0.36, "0 to 1.5 eV": 0.83}, "shares_at_the_fermi_level_percent": {"Sr 4d": 69, "Ga 4p": 11, "Al 3p": 8, "the rest": 12}, "states_at_the_fermi_level_per_eV_per_atom_of_its_element": {"Sr 4d": 0.3, "Ga 4s": 0.008, "Ga 4p": 0.2, "Al 3p": 0.27}}, "ground_state": {"method": "r²SCAN", "program": "our DFT code", "energy_above_hull_meV_per_atom": 22, "magnetic_order": "ferromagnetic", "kind_of_order_is_decided_in_this_method": false}, "notes_on_the_results": {"notes": ["Within 1.5 eV of the Fermi level the density of states, per eV and atom and averaged over about 0.1 eV, is highest (1.67) at −0.55 eV. It stays above half of that from −0.78 to −0.28 eV. Within 1.5 eV of the Fermi level it is lowest (0.29) at the lower end of that range.", "The remaining notes are on the crystal's structure and ground state.", "The magnetic order is undecided, since the lowest states are too close to rank with confidence. DFT often gives a metal weak moments that the real one lacks, so this one's may not be real."]}, "run_times": {"this_property": ["Our DFT code, r²SCAN single point with density of states, 4 runs (11 atoms, 245 k-points, 1,296-point k-mesh for the density of states, spin-polarised): 3.0 to 5.9 min each on 16 vCPUs (AMD EPYC), summing to 17 min.", "Of these, the runs added for the analysis of the shells (methods run: r²SCAN) used 2.4 vCPU-hours.", "Of these, the runs added for the analysis of the Fermi level (methods run: r²SCAN) used 2.0 vCPU-hours.", "A calculation may also rest on runs that weren't added for it."]}}